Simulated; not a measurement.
{"formula": "Eu2CuN2", "space_group": "I4/mmm", "property": "magnetic ground state among collinear orders", "method": {"name": "r²SCAN", "program": "dft", "known_error": "On compounds whose moments are Eu's in our tests, it told rightly whether a magnet has a net moment or is an antiferromagnet in 40 of 65, gave a net moment to 25 of the 51 antiferromagnets, and gave moments to all 6 that have no magnetic order. Its competing phases and elements may have used any of our builds. Put on one zero, their energies agreed within 0.13 meV per atom in nine of ten, but about one magnetic run in fifty ended in another state."}, "notes": ["The moments are spins alone, and a site's is that within a sphere whose radius is about 0.4 of its atom's shortest bond.", "The polarisation is averaged over about 0.1 eV.", "Eu's filled 4f levels lie too high, and can add states of one spin at the Fermi level, so the polarisation may be far too large.", "r²SCAN puts Eu's filled 4f levels too high, which narrows the gap of a compound of divalent Eu or closes it, and its volume can be 5% too small. It also binds trivalent Eu too weakly, by about 0.6 eV for each Eu atom beyond its usual error, in our test against measurement.", "r²SCAN can choose the wrong magnetic order in a metal."], "caution": "Some of these results are doubtful; see the notes after them.", "structure": {"cell": {"a": 3.637, "c": 12.185}, "sites": [["Eu", "4e", 0, 0, 0.3479], ["Cu", "2a", 0, 0, 0], ["N", "4e", 0, 0, 0.1522]], "relaxed_in": "r²SCAN", "starting_structure": "a calculated one from the Alexandria database"}, "values": {"magnetic_order": "ferromagnetic", "kind_of_order_is_decided_in_this_method": true, "net_moment_μB_per_formula_unit": 13.0, "magnetisation_T": 1.88, "site_moments_μB": {"Eu": 6.35, "Cu": -0.07, "N": -0.19}, "spin_polarisation_at_fermi_level_percent": 99, "list_of_orders": [{"order": "parallel spins", "energy_meV_per_magnetic_atom": 0}, {"order": "spins opposed in none of the Eu–Eu pairs at 3.51 Å, all at 3.71 Å and none at 5.14 Å", "energy_meV_per_magnetic_atom": 28}, {"order": "spins opposed in 1/4 of the Eu–Eu pairs at 3.51 Å, none at 3.71 Å and half at 5.14 Å", "energy_meV_per_magnetic_atom": 29}, {"order": "spins opposed in half of the Eu–Eu pairs at 3.51 Å, none at 3.71 Å and all at 5.14 Å", "energy_meV_per_magnetic_atom": 43}]}, "ground_state": {"method": "r²SCAN", "program": "dft", "energy_above_hull_meV_per_atom": 0}, "notes_on_the_results": {"notes": ["By their coarse meshes of k-points, the list's energies can be several meV off.", "Its Eu has a moment of about 6 μB, which marks it as trivalent, or nearly so. The real trivalent ion has no moment in its ground state, since its orbital moment, which is left out here, cancels its spin. r²SCAN also puts its one empty majority-spin 4f level at or just above the Fermi level, which closes any real gap or makes it far too narrow.", "The pairs that N bridges at over 140° are Eu–N–Eu at 5.14 Å (180°).", "This is the lowest state found from 13 collinear starts. The list's distances and energies, per Eu, are from rougher runs with fewer k-points, on the structure relaxed from parallel spins. With the two compared states relaxed and with the full k-points, the best other state lies 28 meV per Eu higher. The list leaves out further states, from +46 up.", "The minority spin has a gap of 0.58 eV, with the Fermi level within 0.05 eV of its upper edge."]}}